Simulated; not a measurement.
{"formula": "La6PtAu5", "space_group": "Immm", "property": "relaxed structure and formation energy", "method": {"name": "r²SCAN", "program": "dft", "known_error": "On alloys and other crystals with few anions or none in our tests, it missed measured formation enthalpies by 0.05 eV per atom and volumes by 1.5% on average. Its competing phases and elements may have used any of our builds. Put on one zero, their energies agreed within 0.13 meV per atom in nine of ten, but about one magnetic run in fifty ended in another state."}, "notes": ["A learned potential took the relaxation's first steps, and DFT finished it. No distortion of lower symmetry was looked for, except any that an order of spins or orbitals brings, so the crystal may be unstable against one.", "The values with spin–orbit coupling rest on a further run, with no atom moved. All the others leave it out.", "The hull is built from a list of measured and predicted phases of these elements, in the same method. Most of those were relaxed by a learned potential and then loosely by DFT, which in a few left the potential's cell as it was.", "In our tests the cohesive energies of 22 transition metals missed by 0.4 eV per atom on average, and a compound carries its elements' errors in proportion.", "The states at the Fermi level are averaged over about 0.1 eV.", "A label such as La1 counts that element's sites, in the structure's order.", "The formation energy is relative to double hcp La, fcc Pt and fcc Au.", "Our list of phases has no other structure of this formula, so none was compared."], "structure": {"cell": {"a": 5.275, "b": 7.521, "c": 15.961}, "sites": [["La", "4g", 0, 0.2398, 0], ["La", "8l", 0, 0.2562, 0.3389], ["Pt", "2b", 0, 0.5, 0.5], ["Au", "2c", 0.5, 0.5, 0], ["Au", "4i", 0, 0, 0.1809], ["Au", "4j", 0.5, 0, 0.3339]], "relaxed_in": "r²SCAN", "before_relaxation": {"source": "a calculated one from the Alexandria database", "space_group": "Immm", "cell": {"a": 5.311, "b": 7.502, "c": 16.002}, "sites": [["La", "4g", 0, 0.2393, 0], ["La", "8l", 0, 0.256, 0.3387], ["Pt", "2b", 0, 0.5, 0.5], ["Au", "2c", 0.5, 0.5, 0], ["Au", "4i", 0, 0, 0.1786], ["Au", "4j", 0.5, 0, 0.3339]]}}, "values": {"formation_energy_eV_per_atom": -0.888, "energy_above_hull_meV_per_atom": 75, "cohesive_energy_eV_per_atom": 4.75, "band_gap_eV": 0.0, "states_at_fermi_level_per_eV_per_atom": 0.79, "unenhanced_sommerfeld_coefficient_mJ_per_K2_per_mol_of_atoms": 1.86, "density_g_per_cm3": 10.56, "volume_Å3_per_atom": 26.38, "magnetic_order": "none", "formation_energy_with_spin_orbit_eV_per_atom": -0.896, "band_gap_with_spin_orbit_eV": 0.0, "states_at_fermi_level_with_spin_orbit_per_eV_per_atom": 0.72, "dimensions_of_bonding": 3, "is_polar": false, "nearest_neighbours_Å": {"La–Pt": 3.16, "La–Au": 3.17}, "neighbours": {"La1": "2 Pt at 3.19 Å, 6 Au (2 at 3.28, 2 at 3.29 and 2 at 3.40 Å) and 6 La (1 at 3.61, 4 at 3.68 and 1 at 3.91 Å)", "La2": "1 Pt at 3.16 Å, 7 Au at 3.17 to 3.31 Å and 6 La at 3.67 to 3.88 Å", "Pt": "8 La (4 at 3.16 and 4 at 3.19 Å) [cube]", "Au1": "8 La (4 at 3.21 and 4 at 3.28 Å)", "Au2": "8 La (2 at 3.17, 4 at 3.23 and 2 at 3.40 Å) and 2 Au at 3.59 Å", "Au3": "8 La (4 at 3.27, 2 at 3.29 and 2 at 3.31 Å) and 2 Au at 3.59 Å"}, "shortest_distances_of_other_pairs_Å": {"Pt–Au": 3.76}, "lowest_mixture_of_other_formulas": [{"formula": "LaAu", "space_group": "Cmcm", "share_of_atoms": 0.667, "formation_energy_eV_per_atom": -0.9, "structure_is_from": "the Materials Project"}, {"formula": "La2PtAu", "space_group": "Pmma", "share_of_atoms": 0.333, "formation_energy_eV_per_atom": -1.089, "structure_is_from": "our own calculations"}], "energy_above_that_mixture_meV_per_atom": 75}, "notes_on_the_results": {"notes": ["No lower state came from starting with parallel or opposed spins."]}, "run_times": {"relaxation_and_ground_state": ["The learned potential PET-MAD, first guess at the structure, which DFT may not use (12 atoms): 10 s on 4 vCPUs (AMD EPYC).", "r²SCAN single point, 8 runs (12 atoms): from 19 s (120 k-points, light settings) to 74 s (120 k-points, spin-polarised, light settings) on 4 vCPUs (Intel Xeon), summing to 6.0 min.", "r²SCAN single point, 3 runs: from 22 s (12 atoms, 320 k-points) to 33 s (24 atoms, 60 k-points, spin-polarised, light settings) on 16 vCPUs (Intel Xeon), summing to 79 s.", "r²SCAN relaxation, 2 runs (12 atoms): 11 s (135 k-points, 5 steps) and 39 s (320 k-points, 4 steps) on 16 vCPUs.", "r²SCAN single point with band energies (12 atoms, 144 k-points, bands at 136 k-points): 27 s on 16 vCPUs (Intel Xeon).", "r²SCAN single point with density of states (12 atoms, 72 k-points, 576-point k-mesh for the density of states): 22 s on 16 vCPUs (Intel Xeon).", "r²SCAN+SOC single point with density of states (12 atoms, 72 k-points, 576-point k-mesh for the density of states): 47 s on 16 vCPUs (AMD EPYC).", "Together these used 85 vCPU-minutes."]}}